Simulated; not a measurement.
{"formula": "SrCa2IrO6", "space_group": "P2_1/c", "property": "orbital make-up of the electronic states", "method": {"name": "r²SCAN, with Löwdin's projections of the states", "program": "our DFT code", "known_error": "In our tests on 61 crystals, our DFT code and VASP agreed within 0.05 eV on a centre and 1 point on a share nine times in ten, but another choice of orbitals often changes a share by 10 to 60% of itself, and typically moves a centre by 0.1 eV, or by 0.3 for an early metal's d and 0.7 for a metal's p."}, "notes": ["Our DFT code projects the states on free atoms' orbitals, made orthogonal by Löwdin's method, and our own script averages over energy, so counts and shares are approximate.", "A shell's centre is the mean energy of the middle 80% of its filled states, over all its element's atoms, and its marks are the means around their 10% and 90% points. Its count includes its share of the bonds, so a formally empty shell has one too.", "What a shell has below the lowest energy that is counted, as in the 2s bands of N, O and F, is left out, so its count can be short.", "Energies are from the valence-band top, and states are counted down to −12 eV. A shell may have gaps between its marks, so its centre is a mean and needn't be a level. Weight in a distant band can pull a mark far out, and the centre too.", "The shares of the highest filled and the lowest empty state are means over any states that are degenerate with them. Those within 0.3 eV can differ, since a flatter band nearby can outweigh that state.", "The rest of the states lies in shells that aren't named, such as most elements' outer s, or in no orbital, as between the atoms. Most metals' empty p shells aren't projected on, so their neighbours' counts and shares take in part of that weight.", "The empty d shells of Sr and Ca are projected on for the shares, and not for the counts.", "The d shells of Sr and Ca are wide enough to take in part of the neighbours' states, so their weight in the filled states can be too high.", "These states are calculated without spin–orbit coupling, which would split Ir 5d.", "The remaining notes are on the crystal's structure and ground state.", "With spin–orbit coupling a gap in r²SCAN is usually too narrow, so it needn't be nearer the real one than the gap without.", "The magnetic orders were compared without spin–orbit coupling, which is strong on Ir, and can change which is lowest.", "r²SCAN can choose the wrong magnetic order, or give one to a crystal that really has none."], "caution": "The crystal's structure or ground state is in some doubt; see the notes after the results.", "structure": {"cell": {"a": 5.574, "b": 6.012, "c": 9.799, "beta": 123.74}, "sites": [["Sr", "2a", 0, 0, 0], ["Ca", "4e", 0.2175, 0.0495, 0.7293], ["Ir", "2d", 0.5, 0, 0.5], ["O", "4e", 0.1735, 0.1617, 0.4637], ["O", "4e", 0.2518, 0.7393, 0.4052], ["O", "4e", 0.4095, 0.0891, 0.2856]], "relaxed_in": "r²SCAN", "starting_structure": "a calculated one from the Alexandria database"}, "values": {"filled_shells": {"Ir 5d": {"electrons_per_atom": 6.0, "centre_eV": -4.92, "lower_mark_eV": -6.2, "upper_mark_eV": -0.2}, "O 2p": {"electrons_per_atom": 5.1, "centre_eV": -2.47, "lower_mark_eV": -5.5, "upper_mark_eV": -0.8}}, "shares_within_0.3_eV_of_the_valence_band_top_percent": {"O 2p": 59, "Ir 5d": 34, "Ca 3d": 2, "Sr 4d": 1, "the rest": 3}, "shares_within_0.3_eV_of_the_conduction_band_bottom_percent": {"Ir 5d": 51, "O 2p": 41, "Ca 3d": 3, "Sr 4d": 2, "the rest": 3}, "shares_of_the_highest_filled_state_percent": {"O 2p": 61, "Ir 5d": 33, "Sr 4d": 2, "Ca 3d": 2, "the rest": 2}, "shares_of_the_lowest_empty_state_percent": {"Ir 5d": 52, "O 2p": 37, "Ca 3d": 3, "Sr 4d": 3, "the rest": 5}}, "ground_state": {"method": "r²SCAN", "program": "our DFT code", "energy_above_hull_meV_per_atom": 72, "magnetic_order": "antiferromagnetic"}, "notes_on_the_results": {"notes": ["The remaining notes are on the crystal's structure and ground state.", "The ground state's band edges weren't searched for again with spin–orbit coupling, so its gap with that may be too wide.", "Without a U, the gap in r²SCAN of a compound with moments on an open d shell can be several times too narrow."]}, "run_times": {"this_property": ["Our DFT code, r²SCAN single point with density of states, 2 runs (40 atoms, 36 k-points, 324-point k-mesh for the density of states, spin-polarised): 3.2 to 3.6 min each on 16 vCPUs (AMD EPYC).", "Of these, the runs added for the analysis of the shells (methods run: r²SCAN) used 51 vCPU-minutes.", "Of these, the runs added for the analysis of the band edges (methods run: r²SCAN) used 58 vCPU-minutes.", "A calculation may also rest on runs that weren't added for it."]}}